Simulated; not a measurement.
{"formula": "CoV3O8", "space_group": "P1", "property": "electric field gradients and quadrupole couplings", "method": {"name": "r²SCAN+U (U = 2.3 eV on Co and 1 eV on V)", "program": "dft", "known_error": "In our tests on 74 crystals, none a known magnet or with a U, 83 quadrupole couplings lay typically 10% from the measured ones, but small ones can be far off, and in four salts with nearly degenerate d orbitals Fe's Mössbauer splittings were mostly 1.6 to 3 times too large."}, "notes": ["The gradients are for atoms at rest. Vzz is the tensor's principal value of largest size. A coupling is the size of eQVzz/h, for the isotope's tabulated quadrupole moment Q (Stone, IAEA, INDC(NDS)-0833, 2021). A site's number counts its element's sites in the structure's order.", "The remaining notes are on the crystal's structure and ground state.", "In our tests on oxides, the gap in r²SCAN with a U missed measured ones by 0.5 eV on average, and was about as often too wide as too narrow.", "r²SCAN+U can choose the wrong magnetic order, or give one to a crystal that really has none."], "caution": "Some of these results are doubtful; see the notes after them.", "structure": {"cell": {"a": 3.752, "b": 6.313, "c": 6.374, "alpha": 74.2, "beta": 89.79, "gamma": 72.73}, "sites": [["Co", "1a", 0, 0, 0], ["V", "1a", 0.5881, 0.8123, 0.4056], ["V", "1a", 0.758, 0.5973, 0.9858], ["V", "1a", 0.8884, 0.2028, 0.4177], ["O", "1a", 0.0497, 0.8905, 0.359], ["O", "1a", 0.1785, 0.6367, 0.9848], ["O", "1a", 0.4254, 0.1383, 0.3836], ["O", "1a", 0.5544, 0.8855, 0.0694], ["O", "1a", 0.6511, 0.6896, 0.686], ["O", "1a", 0.7465, 0.5054, 0.338], ["O", "1a", 0.8521, 0.307, 0.0508], ["O", "1a", 0.9255, 0.133, 0.6816]], "relaxed_in": "r²SCAN+U (U = 2.3 eV on Co and 1 eV on V)", "starting_structure": "a calculated one from the Alexandria database"}, "values": {"sites": {"Co": {"Vzz_1e21_V_per_m2": -8.06, "asymmetry": 0.1, "isotope": "59Co", "quadrupole_coupling_size_MHz": 81.8, "highest_NQR_line_MHz": 17.5}, "V1": {"Vzz_1e21_V_per_m2": 4.93, "asymmetry": 0.28, "Vzz_axis": "at 19° to its shortest bond (to O)", "isotope": "51V", "quadrupole_coupling_size_MHz": 6.2, "highest_NQR_line_MHz": 1.32}, "V2": {"Vzz_1e21_V_per_m2": -7.04, "asymmetry": 0.95, "isotope": "51V", "quadrupole_coupling_size_MHz": 8.86, "highest_NQR_line_MHz": 1.71}, "V3": {"Vzz_1e21_V_per_m2": 4.36, "asymmetry": 0.87, "Vzz_axis": "at 87° to its shortest bond (to O)", "isotope": "51V", "quadrupole_coupling_size_MHz": 5.48, "highest_NQR_line_MHz": 1.08}, "O1": {"Vzz_1e21_V_per_m2": 3.06, "asymmetry": 0.87, "isotope": "17O", "quadrupole_coupling_size_MHz": 1.89, "highest_NQR_line_MHz": 0.511}, "O2": {"Vzz_1e21_V_per_m2": -2.54, "asymmetry": 0.18, "isotope": "17O", "quadrupole_coupling_size_MHz": 1.57, "highest_NQR_line_MHz": 0.468}, "O3": {"Vzz_1e21_V_per_m2": -5.43, "asymmetry": 0.9, "isotope": "17O", "quadrupole_coupling_size_MHz": 3.36, "highest_NQR_line_MHz": 0.903}, "O4": {"Vzz_1e21_V_per_m2": 1.52, "asymmetry": 0.52, "isotope": "17O", "quadrupole_coupling_size_MHz": 0.944, "highest_NQR_line_MHz": 0.27}, "O5": {"Vzz_1e21_V_per_m2": 3.17, "asymmetry": 0.35, "isotope": "17O", "quadrupole_coupling_size_MHz": 1.96, "highest_NQR_line_MHz": 0.576}, "O6": {"Vzz_1e21_V_per_m2": -2.6, "asymmetry": 0.31, "isotope": "17O", "quadrupole_coupling_size_MHz": 1.61, "highest_NQR_line_MHz": 0.475}, "O7": {"Vzz_1e21_V_per_m2": 4.44, "asymmetry": 0.6, "isotope": "17O", "quadrupole_coupling_size_MHz": 2.75, "highest_NQR_line_MHz": 0.776}, "O8": {"Vzz_1e21_V_per_m2": -1.06, "asymmetry": 0.41, "isotope": "17O", "quadrupole_coupling_size_MHz": 0.656, "highest_NQR_line_MHz": 0.191}}}, "ground_state": {"method": "r²SCAN+U", "program": "dft", "energy_above_hull_meV_per_atom": 46, "magnetic_order": "ferrimagnetic", "kind_of_order_is_decided_in_this_method": null}, "notes_on_the_results": {"notes": ["By Löwdin's projections, V1's d orbitals hold 3.15 electrons, and dxy + dx²−y² − (dxz + dyz)/2 − dz² is +0.47, with z along the axis of Vzz; V2's d orbitals hold 3.16 electrons, and dxy + dx²−y² − (dxz + dyz)/2 − dz² is −0.14, with z along the axis of Vzz; V3's d orbitals hold 3.17 electrons, and dxy + dx²−y² − (dxz + dyz)/2 − dz² is +0.14, with z along the axis of Vzz. These counts move charge from anions to cations, so they compare only between sites with like neighbours, and to about 0.03 electron. A positive imbalance makes Vzz more positive, but uneven p orbitals, which aren't counted, often outweigh it.", "The gradients are those of the magnetic state, whose order, uneven filling of the orbitals or slight distortion can give a site a gradient or an asymmetry that the structure's symmetry forbids. Where it makes a site's atoms differ, the largest is given. Vzz runs from −1.06 to −1.01 at O8. An NQR line leaves out the hyperfine field of that order, which would split it.", "Where the asymmetry is near 1, Vzz's sign and axis say little.", "The remaining notes are on the crystal's structure and ground state.", "The crystal's relaxation began in space group Cm with 12 atoms in the primitive cell, and didn't keep that symmetry.", "The crystal lies 46 meV per atom above another structure of this formula, one from the Materials Project in space group Iba2.", "The electrons with a U may settle in several states, and this is the lowest that a search found in this cell.", "An antiferromagnet with a longer period may be lower."]}, "run_times": {"this_property": ["r²SCAN+U single point with electric field gradients (24 atoms, 150 k-points, spin-polarised): 2.4 min on 16 vCPUs (Intel Xeon).", "r²SCAN+U single point (24 atoms, 150 k-points, spin-polarised): 1.9 min on 16 vCPUs (Intel Xeon).", "Together these used 69 vCPU-minutes."]}}